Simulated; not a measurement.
{"formula": "Cs3NpO4(OH)2·3H2O", "space_group": "C2/c", "property": "electric field gradients and quadrupole couplings", "method": {"name": "r²SCAN", "program": "dft", "known_error": "In our tests on 74 crystals, 83 quadrupole couplings of various elements lay typically 10% from the measured ones, and within 25% four times in five, though small ones can be far off."}, "notes": ["The gradients are for atoms at rest. Vzz is the tensor's principal value of largest size. A coupling is the size of eQVzz/h, for the isotope's tabulated quadrupole moment Q (Stone, IAEA, INDC(NDS)-0833, 2021). A site's number counts its element's sites in the structure's order. The gradients are calculated with harder PAW data than usual, which can change the gradients at elements other than Np by about a tenth.", "Spin–orbit coupling is left out, which can move the gradients at and beside Np. In our tests it moved some heavy elements' by next to nothing, and Bi's in Bi₂Se₃ by over half.", "Our tests had no ²H. Where water or a CH₃, NH₃ or NH₄ group turns, a measured coupling is an average, and can be far smaller.", "The remaining notes are on the crystal's structure and ground state.", "Where empty 5f levels set the gap, that in r²SCAN can be far narrower than a hybrid functional's, and we haven't tested it against measurement.", "With spin–orbit coupling a gap in r²SCAN is usually too narrow, so it needn't be nearer the real one than the gap without."], "caution": "Some of these results are doubtful; see the notes after them.", "structure": {"cell": {"a": 12.582, "b": 11.5, "c": 8.035, "beta": 92.24}, "sites": [["Cs", "4e", 0, 0.0633, 0.25], ["Cs", "8f", 0.1993, 0.4089, 0.4539], ["Np", "4c", 0.25, 0.25, 0], ["O", "4e", 0, 0.5193, 0.25], ["O", "8f", 0.0715, 0.1839, 0.5817], ["O", "8f", 0.0784, 0.3436, 0.9929], ["O", "8f", 0.186, 0.1238, 0.8817], ["O", "8f", 0.2215, 0.1797, 0.2037], ["H", "8f", 0.0139, 0.2424, 0.5647], ["H", "8f", 0.0303, 0.4275, 0.838], ["H", "8f", 0.0592, 0.385, 0.0921], ["H", "8f", 0.097, 0.186, 0.6975]], "relaxed_in": "r²SCAN", "starting_structure": "a calculated one from the Materials Project"}, "values": {"sites": {"Cs1": {"Vzz_1e21_V_per_m2": -3.52, "asymmetry": 0.68, "isotope": "133Cs", "quadrupole_coupling_size_MHz": 0.292, "highest_NQR_line_MHz": 0.06}, "Cs2": {"Vzz_1e21_V_per_m2": 2.31, "asymmetry": 0.45, "isotope": "133Cs", "quadrupole_coupling_size_MHz": 0.192, "highest_NQR_line_MHz": 0.04}, "Np": {"Vzz_1e21_V_per_m2": -63.7, "asymmetry": 0.34, "Vzz_axis": "at 88° to its shortest bond (to O)"}, "O1": {"Vzz_1e21_V_per_m2": -11.5, "asymmetry": 0.8, "isotope": "17O", "quadrupole_coupling_size_MHz": 7.11, "highest_NQR_line_MHz": 1.94}, "O2": {"Vzz_1e21_V_per_m2": -13.1, "asymmetry": 0.91, "isotope": "17O", "quadrupole_coupling_size_MHz": 8.09, "highest_NQR_line_MHz": 2.17}, "O3": {"Vzz_1e21_V_per_m2": 11.9, "asymmetry": 0.24, "isotope": "17O", "quadrupole_coupling_size_MHz": 7.34, "highest_NQR_line_MHz": 2.18}, "O4": {"Vzz_1e21_V_per_m2": -3.68, "asymmetry": 0.9, "isotope": "17O", "quadrupole_coupling_size_MHz": 2.28, "highest_NQR_line_MHz": 0.612}, "O5": {"Vzz_1e21_V_per_m2": 3.46, "asymmetry": 0.93, "isotope": "17O", "quadrupole_coupling_size_MHz": 2.14, "highest_NQR_line_MHz": 0.573}, "H1": {"Vzz_1e21_V_per_m2": 2.7, "asymmetry": 0.15, "isotope": "2H", "quadrupole_coupling_size_MHz": 0.187, "highest_NQR_line_MHz": 0.147}, "H2": {"Vzz_1e21_V_per_m2": 2.56, "asymmetry": 0.16, "isotope": "2H", "quadrupole_coupling_size_MHz": 0.177, "highest_NQR_line_MHz": 0.14}, "H3": {"Vzz_1e21_V_per_m2": 4.11, "asymmetry": 0.02, "isotope": "2H", "quadrupole_coupling_size_MHz": 0.284, "highest_NQR_line_MHz": 0.215}, "H4": {"Vzz_1e21_V_per_m2": 3.7, "asymmetry": 0.1, "isotope": "2H", "quadrupole_coupling_size_MHz": 0.256, "highest_NQR_line_MHz": 0.198}}}, "ground_state": {"method": "r²SCAN", "program": "dft", "energy_above_hull_meV_per_atom": 0, "magnetic_order": "none"}, "notes_on_the_results": {"notes": ["Where the asymmetry is near 1, Vzz's sign and axis say little."]}, "run_times": {"this_property": ["r²SCAN single point with electric field gradients (42 atoms, 80 k-points, 800 eV cutoff): 74 s on 16 vCPUs (AMD EPYC)."]}}